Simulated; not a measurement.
{"material": "amorphous SiO₂/largely crystalline HfO₂ with an oxide layer of 75% Sn and 25% Y", "family": "dipole layers between amorphous silica and largely crystalline hafnia", "design": {"dopant": "Sn", "codopant": "Y", "share": 25}, "added_cations_1e14_per_cm2": {"Sn": 5.44, "Y": 1.81}, "method": "Learned potentials made this structure. NEP89 quenched the two films, and PET-MAD relaxed them, and then, with every mass set to 25 u, melted the middle of the stack at 5000 K, held it at 3200 K for 4.5 ps, cooled it to 1400 K in 9 ps and then to 100 K, and relaxed it. r²SCAN at 500 eV (PAW, Γ point, dipole correction) then relaxed it for up to 12 steps, towards 0.12 eV/Å. Atoms tagged 0 stayed where the potentials put them, and those tagged 2 moved as one body. The undoped stacks' and crystalline oxides' values were calculated beforehand in the DFT code, with the same PAW files. A threshold shift is the vacuum step of a blank, which is the same stack with a layer of HfO₂, less this stack's.", "check_against_measurements": "This method missed its check: for six elements, differences between mean shifts were 0.32 V off, where 0.25 was allowed and predicting no change gives 0.44. That supports a large change's direction, and not its size. The other quantities are unchecked. No measured shift was compared for Sn. Measured with Y alone, in other stacks: −0.14 V for 0.1 nm of its oxide, and −0.22 V for 0.7 nm (Zheng et al., IEEE Transactions on Electron Devices, 2022).", "limits": "There is no silicon channel, gate metal or fixed charge, and the layer was put at the interface by hand. The potentials have no explicit long-range electrostatics. PET-MAD's energies favour large dipoles more than r²SCAN's do, so it probably exaggerates differences between layers. The slab's free faces can set its gap. The melt's height is fixed by an assumed volume for each oxide, which the added thickness mostly repeats.", "note": "This is one small glass. Its step scatters from glass to glass by 0.6 to 1.2 V, depending on the layer, so only the mean of many is a prediction. A state's shares are as the DFT code divides it among the atoms, and another division would give other shares.", "zero_of_the_shifts": "The blank only adds HfO₂ to HfO₂, which should shift nothing, yet its vacuum step lies 0.26 ± 0.05 V from that of the stack with no layer, for an unknown cause. So the zero of these shifts is unsure by about that much, and those from the blank were mostly more negative than the measured ones. This layer's mean shift is negative from the blank and positive from the stack with no layer, so the calculation doesn't show which way it moves a threshold.", "threshold_shift_of_all_cells_V": {"mean": -0.056, "standard_error": 0.067, "cells": 123, "mean_from_the_stack_with_no_layer": 0.187}, "r2SCAN": {"vacuum_step_hafnia_less_silica_eV": -0.481, "slab_gap_eV": 1.552, "highest_filled_state_shares": {"Si": 0.0, "O": 0.95, "Hf": 0.05, "Sn": 0.0, "Y": 0.0}, "lowest_empty_state_shares": {"Si": 0.03, "O": 0.59, "Hf": 0.06, "Sn": 0.31, "Y": 0.01}, "threshold_shift_V": -0.912, "largest_force_left_eV_per_angstrom": 2.887, "dopants": {"Sn": {"effective_coordination_number": 5.21, "oxygen_bond_angstrom": 2.049, "share_of_its_oxygens_on_Si": 0.36, "share_of_its_oxygens_on_Hf": 0.75}, "Y": {"effective_coordination_number": 4.56, "oxygen_bond_angstrom": 2.234, "share_of_its_oxygens_on_Si": 0.6, "share_of_its_oxygens_on_Hf": 0.3}}, "Si_O_Si_bridges": 40, "oxygens_on_one_Si": 16, "O_O_bonds": 0}, "structure_from_the_learned_potentials": {"cell_angstrom": [10.5, 10.5, 29.0], "elements": "Si O O O O O O O O O Si Si O Si O O O O O Si O O Si Si Si O O Si O O O O O Si Si Si Si O O O Si O Si O O Si O Si O O O O O O O Si Si O O Si O Si Si O O Si O O O O O Si Hf Hf O Hf Hf O O O Hf O Hf O O O O O O O O O O O Hf Hf O O O O O O O O O O O Hf O O O Hf O Hf Hf O Hf O O Hf O Hf Hf O O Hf O O Hf O O Hf Hf O Hf O O O Hf O Hf O O Hf Sn Sn O O Sn O O O O Y O Y O O O Sn O O O O O Sn Sn", "tags": "01001000000011111010000110011010001111010101011010101011001001100001111011121212221222222221112211222112122112121211121212221112211121211112122111111111111111111111111", "positions_angstrom": [[1.001, 0.464, 6.187], [0.953, 9.22, 9.813], [0.733, 9.462, 5.56], [10.414, 1.648, 5.845], [8.308, 0.907, 12.475], [9.079, 9.995, 8.524], [3.467, 5.588, 7.399], [7.79, 6.24, 5.199], [2.524, 7.428, 5.574], [0.857, 7.606, 7.512], [3.625, 1.691, 6.65], [9.263, 5.832, 5.782], [2.152, 2.252, 13.895], [3.037, 1.443, 12.817], [8.523, 3.69, 14.108], [9.262, 5.24, 11.966], [8.127, 7.141, 10.899], [1.061, 4.887, 7.748], [3.293, 2.566, 11.654], [0.24, 6.236, 8.142], [2.949, 3.075, 7.137], [9.174, 3.035, 7.878], [0.988, 7.881, 5.909], [8.955, 5.833, 10.504], [4.902, 6.266, 10.844], [4.939, 6.402, 5.251], [7.831, 2.153, 5.821], [4.068, 3.301, 10.448], [9.764, 8.701, 12.221], [4.55, 7.909, 7.331], [4.966, 2.162, 9.754], [6.599, 3.22, 7.878], [0.977, 0.293, 7.793], [2.572, 4.368, 8.011], [9.62, 4.03, 12.959], [0.067, 10.341, 9.12], [5.787, 6.893, 13.761], [7.629, 9.466, 10.473], [10.41, 6.859, 5.189], [2.389, 0.029, 12.459], [3.802, 6.824, 6.366], [7.994, 2.356, 10.144], [9.294, 2.764, 6.255], [8.071, 4.846, 9.56], [5.089, 1.95, 5.983], [8.22, 8.567, 11.685], [3.381, 6.79, 10.913], [7.906, 3.385, 8.856], [4.969, 4.617, 10.829], [3.947, 0.714, 7.884], [10.172, 0.912, 10.307], [9.305, 6.053, 7.406], [2.88, 3.972, 9.53], [6.349, 5.993, 7.361], [7.33, 8.951, 12.997], [9.046, 1.663, 11.218], [7.565, 9.588, 8.855], [6.233, 4.165, 5.424], [10.36, 6.221, 9.724], [6.339, 5.727, 5.754], [6.504, 0.295, 8.629], [4.964, 0.62, 9.16], [4.93, 1.452, 15.085], [2.498, 0.951, 5.739], [7.126, 8.416, 7.836], [6.422, 2.822, 6.292], [9.533, 4.225, 5.529], [8.326, 7.094, 18.231], [5.631, 6.991, 9.593], [4.502, 1.234, 13.552], [4.375, 10.031, 10.155], [5.906, 7.376, 8.066], [3.665, 5.761, 18.782], [8.867, 8.637, 19.486], [7.096, 9.383, 20.015], [8.796, 7.146, 23.382], [5.179, 8.634, 19.62], [1.793, 8.4, 21.798], [6.601, 1.678, 18.574], [1.796, 0.426, 21.993], [3.545, 9.812, 22.282], [5.295, 8.4, 21.8], [1.35, 3.384, 15.228], [0.048, 5.996, 23.806], [3.545, 3.19, 23.753], [8.796, 5.674, 21.996], [0.045, 8.436, 23.755], [5.294, 3.15, 21.796], [7.041, 3.188, 23.752], [7.045, 8.439, 23.757], [3.547, 0.749, 23.806], [9.037, 10.029, 17.99], [3.781, 4.387, 20.143], [7.794, 9.047, 15.896], [3.546, 4.561, 22.281], [0.045, 9.811, 22.284], [1.825, 7.578, 12.894], [4.984, 5.567, 14.317], [0.046, 3.188, 23.751], [7.044, 0.749, 23.811], [1.796, 3.151, 21.796], [2.334, 5.325, 15.172], [10.409, 4.874, 20.238], [3.546, 5.999, 23.809], [3.608, 9.828, 20.177], [8.794, 8.401, 21.8], [5.297, 0.425, 21.992], [0.142, 4.067, 18.57], [7.332, 6.732, 14.261], [5.294, 5.675, 21.993], [0.972, 1.387, 16.283], [7.045, 9.811, 22.286], [6.187, 0.399, 15.324], [1.797, 7.146, 23.38], [7.125, 5.394, 18.498], [0.675, 8.111, 17.96], [7.139, 0.269, 17.365], [8.794, 0.424, 21.997], [5.197, 4.501, 17.886], [5.296, 1.896, 23.38], [5.356, 2.966, 15.444], [8.795, 1.897, 23.381], [5.295, 7.146, 23.382], [7.044, 6.0, 23.806], [3.657, 6.782, 16.837], [5.337, 2.944, 19.663], [0.505, 4.47, 13.67], [0.046, 0.749, 23.807], [1.796, 1.898, 23.38], [10.214, 7.108, 15.348], [0.029, 9.505, 20.182], [1.865, 8.944, 19.586], [7.044, 4.562, 22.281], [5.624, 6.759, 19.066], [0.046, 4.562, 22.281], [3.243, 7.494, 19.559], [6.825, 4.386, 20.141], [2.029, 10.2, 17.969], [0.315, 10.066, 16.734], [1.798, 5.676, 21.99], [4.375, 4.664, 15.916], [3.541, 8.44, 23.752], [8.794, 3.15, 21.798], [8.261, 7.13, 15.889], [8.421, 3.505, 16.092], [7.956, 10.412, 14.203], [2.895, 3.366, 16.571], [9.925, 2.796, 11.978], [0.432, 8.542, 13.811], [3.833, 0.792, 16.12], [3.939, 1.834, 19.004], [1.726, 8.743, 15.59], [8.567, 3.867, 18.132], [4.114, 9.005, 16.039], [5.034, 8.151, 14.425], [2.684, 8.961, 10.963], [10.338, 4.103, 16.364], [1.083, 2.419, 18.766], [8.308, 1.482, 16.057], [2.383, 5.594, 12.777], [9.983, 10.018, 14.778], [1.68, 5.46, 18.05], [7.356, 5.288, 16.417], [5.686, 6.788, 12.158], [5.515, 9.441, 17.776], [1.522, 6.791, 16.502], [2.567, 1.646, 17.664]]}, "structure_after_r2SCAN": {"cell_angstrom": [10.5, 10.5, 29.0], "elements": "Si O O O O O O O O O Si Si O Si O O O O O Si O O Si Si Si O O Si O O O O O Si Si Si Si O O O Si O Si O O Si O Si O O O O O O O Si Si O O Si O Si Si O O Si O O O O O Si Hf Hf O Hf Hf O O O Hf O Hf O O O O O O O O O O O Hf Hf O O O O O O O O O O O Hf O O O Hf O Hf Hf O Hf O O Hf O Hf Hf O O Hf O O Hf O O Hf Hf O Hf O O O Hf O Hf O O Hf Sn Sn O O Sn O O O O Y O Y O O O Sn O O O O O Sn Sn", "tags": "01001000000011111010000110011010001111010101011010101011001001100001111011121212221222222221112211222112122112121211121212221112211121211112122111111111111111111111111", "positions_angstrom": [[1.001, 0.464, 6.187], [1.042, 9.194, 9.751], [0.733, 9.462, 5.56], [10.414, 1.648, 5.845], [8.432, 1.185, 12.447], [9.079, 9.995, 8.524], [3.467, 5.588, 7.399], [7.79, 6.24, 5.199], [2.524, 7.428, 5.574], [0.857, 7.606, 7.512], [3.625, 1.691, 6.65], [9.263, 5.832, 5.782], [1.966, 2.135, 13.811], [2.858, 1.352, 12.747], [9.861, 3.547, 14.167], [9.371, 5.294, 11.997], [8.265, 7.206, 10.918], [1.061, 4.887, 7.748], [3.106, 2.386, 11.514], [0.24, 6.236, 8.142], [2.949, 3.075, 7.137], [9.174, 3.035, 7.878], [0.988, 7.881, 5.909], [9.009, 5.856, 10.512], [4.992, 6.114, 10.859], [4.939, 6.402, 5.251], [7.831, 2.153, 5.821], [4.023, 3.229, 10.465], [9.924, 8.936, 12.046], [4.55, 7.909, 7.331], [4.972, 2.15, 9.758], [6.599, 3.22, 7.878], [0.977, 0.293, 7.793], [2.572, 4.368, 8.011], [10.21, 4.093, 12.597], [0.09, 10.288, 9.084], [5.576, 7.176, 13.54], [7.596, 9.479, 10.475], [10.41, 6.859, 5.189], [2.156, -0.139, 12.553], [3.802, 6.824, 6.366], [7.989, 2.324, 10.092], [9.294, 2.764, 6.255], [8.091, 4.842, 9.62], [5.089, 1.95, 5.983], [8.369, 8.667, 11.653], [3.416, 6.523, 11.154], [7.906, 3.385, 8.856], [4.997, 4.479, 10.946], [3.947, 0.714, 7.884], [10.205, 0.829, 10.279], [9.305, 6.053, 7.406], [2.935, 4.012, 9.528], [6.349, 5.993, 7.361], [7.586, 9.025, 13.036], [9.136, 1.729, 11.091], [7.565, 9.588, 8.855], [6.233, 4.165, 5.424], [10.406, 6.219, 9.726], [6.339, 5.727, 5.754], [6.504, 0.295, 8.629], [4.977, 0.624, 9.143], [4.918, 1.634, 14.842], [2.498, 0.951, 5.739], [7.126, 8.416, 7.836], [6.422, 2.822, 6.292], [9.533, 4.225, 5.529], [8.461, 7.364, 17.81], [5.457, 6.903, 9.542], [4.346, 1.177, 13.406], [4.385, 10.046, 10.157], [5.906, 7.376, 8.066], [3.87, 6.149, 18.426], [9.091, 8.889, 19.231], [7.281, 9.718, 19.563], [8.958, 7.605, 23.072], [5.33, 8.937, 19.344], [1.955, 8.859, 21.487], [6.734, 2.038, 18.325], [1.958, 0.884, 21.682], [3.707, 10.271, 21.971], [5.457, 8.859, 21.489], [1.281, 3.587, 14.96], [0.21, 6.455, 23.495], [3.707, 3.648, 23.442], [8.958, 6.132, 21.686], [0.208, 8.895, 23.444], [5.456, 3.608, 21.486], [7.203, 3.647, 23.442], [7.207, 8.897, 23.447], [3.709, 1.208, 23.496], [9.178, 10.349, 17.78], [3.985, 4.788, 19.785], [7.911, 9.338, 15.762], [3.708, 5.02, 21.971], [0.208, 10.27, 21.974], [1.855, 7.751, 12.724], [4.542, 5.824, 13.816], [0.208, 3.646, 23.44], [7.206, 1.208, 23.5], [1.958, 3.61, 21.486], [2.29, 5.588, 14.916], [10.584, 5.591, 19.927], [3.708, 6.457, 23.498], [3.772, 10.191, 19.855], [8.957, 8.859, 21.489], [5.459, 0.884, 21.682], [0.382, 4.462, 18.468], [6.836, 6.97, 14.489], [5.456, 6.134, 21.682], [0.895, 1.82, 16.216], [7.207, 10.27, 21.976], [6.211, 0.638, 15.106], [1.959, 7.604, 23.069], [7.285, 5.642, 18.116], [0.715, 8.445, 17.734], [7.212, 0.505, 17.292], [8.956, 0.883, 21.686], [5.342, 4.838, 17.421], [5.458, 2.355, 23.069], [5.269, 3.209, 14.902], [8.957, 2.355, 23.071], [5.457, 7.605, 23.072], [7.206, 6.458, 23.496], [3.705, 7.155, 16.452], [5.471, 3.291, 19.451], [1.265, 4.578, 12.89], [0.208, 1.207, 23.496], [1.959, 2.356, 23.069], [10.305, 7.482, 15.072], [0.175, 9.883, 19.878], [2.034, 9.279, 19.369], [7.206, 5.021, 21.971], [5.814, 7.092, 18.642], [0.208, 5.02, 21.97], [3.431, 7.846, 19.256], [6.948, 4.772, 19.793], [2.099, 10.539, 17.734], [0.369, 10.404, 16.57], [1.96, 6.134, 21.679], [4.375, 4.809, 15.622], [3.704, 8.898, 23.441], [8.957, 3.609, 21.487], [8.391, 7.427, 15.677], [8.869, 3.64, 16.081], [8.049, 10.66, 14.129], [2.926, 3.622, 16.256], [10.173, 2.92, 11.513], [0.746, 9.225, 13.503], [3.866, 1.093, 15.958], [4.105, 2.192, 18.728], [1.824, 9.138, 15.344], [8.839, 4.083, 18.062], [4.182, 9.314, 15.746], [4.671, 8.444, 13.867], [2.761, 8.896, 10.859], [10.63, 4.639, 16.331], [1.299, 2.801, 18.711], [8.337, 1.731, 15.872], [2.547, 6.068, 12.972], [10.084, 10.422, 14.613], [1.91, 5.824, 17.791], [7.762, 5.313, 16.086], [5.874, 6.845, 11.99], [5.551, 9.76, 17.498], [1.537, 7.154, 16.278], [2.636, 1.984, 17.518]]}, "run_times": ["melt and quench of 2 cells with the learned potential PET-MAD, 64 runs (167 atoms): 2,192 to 5,399 s each on 4 vCPUs (AMD EPYC, Intel Xeon).", "r²SCAN relaxation, 127 runs (167 atoms): 117 to 1,279 s each on 16 vCPUs (AMD EPYC, Intel Xeon).", "HSE06 single point, 4 runs (167 atoms): 496 to 995 s each on 16 vCPUs (AMD EPYC, Intel Xeon)."]}